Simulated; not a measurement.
{"property": "adsorption energy beyond DFT", "adsorbate": "O", "adsorbate_name": "oxygen atom", "adsorbate_formula": "O", "surface": "bare Cu(111)", "series": ["Adsorption of single atoms on bare Cu(111), changing the element", "Adsorption of OHx on bare Cu(111), changing the number of H", "Adsorption of O on the close-packed faces of bare metals, changing the metal", "Adsorption of O on bare Cu, changing the face", "Adsorption of O on the metals, nitrides and oxides that meet in selective deposition, changing the surface"], "definition": "The energy of the slab with one adsorbate, less those of the relaxed clean slab and the free adsorbate, so that a negative one means binding. It has no zero-point, thermal or spin–orbit term.", "slab": "The slab was cut from the bulk crystal, with 4 atomic layers. The lowest 2 are held at the bulk's places. Its cell has 64 Cu, and one adsorbate on one side, which is 1.14 per nm².", "structures": "A value beyond DFT is from single points on r²SCAN+rVV10's lattice and structures, and not at its own minimum. The structure with the adsorbate is the lowest found in which it stays whole, from poses that learned potentials proposed. It is bonded to 3 Cu of the surface, in a hollow with no atom of the next layer beneath it.", "methods": {"RPA": "Exact exchange and the RPA's correlation on PBEsol's orbitals, with PAW, cutoffs of 570 eV for the orbitals and 200 eV for the response, and the DFT code's own corrections for that cutoff and for the mesh. It takes the whole slab, without spin, in a cell 20 Å high, with a shifted 2×2 mesh, and the free adsorbate in a box, spin-polarised, with 2 unpaired electrons. The slab has Fermi–Dirac smearing of 0.1 eV.", "the functionals": "Plane-wave PAW DFT, with a dipole correction and Gaussian smearing of 0.2 eV, extrapolated to none. r²SCAN+rVV10 relaxed the slabs at a cutoff of 570 eV with a shifted 2×2 mesh, and their energies are single points with a shifted 4×4 mesh. rev-vdW-DF2, vdW-DF2 and RPBE each relaxed the lowest structure and its references again, with no search of its own (so a looser form may be lower in it) and with the slab scaled to its own lattice, at 510 eV (570 for vdW-DF2). The free adsorbate is in a box, at Γ with 0.01 eV of smearing. The DFT code's cutoffs are the middle of a smooth edge, and its single points have its search for lower electronic states. The slab's runs have no spin, and that with the adsorbate was tested for a magnetic state."}, "known_errors": {"beyond DFT": "Against 14 measured energies of H, O, I, CH₃, CO and NO on late transition metals, RPA erred by 0.12 eV (6%) on average, which met our marks; r²SCAN+rVV10 erred by 0.54 eV (27%) in the same cases. In tests of convergence alone, a finer mesh or a higher response cutoff moved the RPA by 0.01 eV (1%) on average.", "the functionals": "Against 21 measured energies of atoms, CH₃, CO and NO on late transition metals, most at a higher coverage than ours, r²SCAN+rVV10 failed our check. It missed them by 0.55 eV on average (23% of their mean), always binding too strongly, and changes between like cases by 0.14 eV (38%). The other methods' errors in the energies were 20% in rev-vdW-DF2, 8% in vdW-DF2 and 8% in RPBE. For CO and NO alone r²SCAN+rVV10's error was 51%, and it put CO on another site on 4 of 5 metals where it is measured on top. Against the RPA on its own structures, on Cu, Ru, Mo and TiN, r²SCAN+rVV10 bound molecules more strongly by 0.42 eV on average (44%, in 38 cases), and atoms and radicals by 0.45 eV (12%, in 17). rev-vdW-DF2 did so by 21% and 13%. In 70 random cases, two searches that were at least as thorough as this one differed by over 0.05 eV in five (by up to 1.2 eV, or about 50%), and in a sixth only one of them found a minimum with the molecule whole. So a lower structure is missed in a few per cent or more. In 25 cases, 1.3 to 2 times the area moved the energy by 0.02 eV on average (1%), and 0.19 at most. On ten metallic faces two more held layers moved CO's and O's energies by 0.06 eV on average (2%), and by 0.13 at most."}, "adsorption_energy_eV": {"RPA": -4.09, "r²SCAN+rVV10": -4.73, "rev-vdW-DF2": -4.83, "vdW-DF2": -4.49, "RPBE": -4.29}, "agreement": "All the methods agree on the sign.", "structure": {"about": "In Å, from the slab's nearest atom, with z along the outward normal.", "cell_ang": [[10.07, 0.0, 0.0], [-5.035, 8.721, 0.0], [0.0, 0.0, 23.0]], "adsorbate": ["O -1.31 -0.78 1.08"], "nearest_atoms_of_the_slab": ["Cu 0.00 0.00 0.00", "Cu -1.33 -2.30 0.00", "Cu -2.65 -0.01 0.01", "Cu 1.23 -2.25 -0.11", "Cu -1.32 2.18 -0.10", "Cu -3.88 -2.25 -0.10", "Cu -1.31 0.67 -2.09", "Cu -2.57 -1.50 -2.09", "Cu -0.06 -1.50 -2.10", "Cu 2.47 -0.04 -0.10"]}, "run_times": ["the RPA on PBEsol's orbitals, in the DFT code (65 atoms): 93 s on one H200.", "the RPA on PBEsol's orbitals, in the DFT code, 2 runs (1 to 64 atoms): 11 to 100 s each on one H100."]}